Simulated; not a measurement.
{"step": "Cu(dmap)* → Cu(CH3N(CH3)CH2CH(CH2)O)* + H*", "abbreviations": {"dmap": "1-dimethylamino-2-propoxide, C5H12NO"}, "face": "θ-CuAl₂(001)", "about": "Part of a network of reactions for the thermal atomic layer deposition of CuAl2 on itself. The slab was cut from the crystal at rev-vdW-DF2's lattice (a = 6.044, c = 4.870 Å), and is 7.1 Å thick, with its lowest 55% of atoms held and Al outermost. In rev-vdW-DF2 it had the lowest surface energy of 29 endings of 9 low-index faces that aren't polar, each in its smallest cell, at chemical potentials midway between those of the film's equilibria with its two neighbouring solids. In rev-vdW-DF2's tests of this slab with Cl, CO and an adatom, a finer k-mesh than the energies' moved an energy of adsorption by up to 0.07 eV (5.8%), a wider cell (where the site was the same) by 0.02 eV (1.8%), and more held layers by 0.10 eV (8.0%), where the percentages are of those energies' mean size. The film is taken to be this form of the crystal, though it may grow in another, or be amorphous.", "method": "Plane-wave PAW DFT in our DFT code. rev-vdW-DF2 made the structures and vibrations, from starts that learned potentials proposed, and r²SCAN+rVV10, optB88-vdW and RPBE are single points on those structures. optB88-vdW is close kin to rev-vdW-DF2, so their agreement shows little, and RPBE has no dispersion, so it binds large fragments too weakly. A star marks what is adsorbed. Each fragment is alone in its cell on a clean face, where a film that grows is crowded and rough. Energies are electronic, with no zero-point energy unless they say so. The slab is Al64Cu24, with its lowest 48 atoms held, in a cell of 1.46 nm² by 25 Å, with a dipole correction. Its k-mesh is 3×3 for structures and 3×3 for energies, which are extrapolated from a Gaussian smearing of 0.2 eV. Each energy had a search for lower electronic states. rev-vdW-DF2's also tested for a magnet, and the other methods have spin only where it found one. Wavenumbers are with the slab held still, so by the reduced mass the stretch of a bond to one of its atoms is too low, by up to about half where that atom is much the lighter. Reactants and products are each at their lowest found, and apart, from runs that aren't among those timed here. Atoms count as bonded within 1.22 times the sum of their covalent radii plus 0.1 Å, and hollows of different stacking aren't told apart.", "search": "The learned potential PET-MAD began 18 scans and 40 guesses with the bonds half made, and refined the lowest, which it also tried at 24 other places. Another learned potential climbed from 32 copies of the lowest tops. DFT tried 3 of the lowest paths, and a lower one may exist. Moves between sites and conformers are taken to be faster than the step. One calculator jumped between all these structures, which is the likely cause of any warning on its trajectory's energy.", "known_errors": ["Against 15 barriers of small molecules on Ru, Rh, Ir and NiAl, derived from measurements (three are those of functionals that match molecular beams, one of them RPBE), the mean absolute error was 0.41 eV (46% of the mean size) in rev-vdW-DF2, 0.50 (55%) in r²SCAN+rVV10, 0.35 (39%) in optB88-vdW and 0.16 (18%) in RPBE. On average rev-vdW-DF2 put the 7 from the gas 0.56 eV (77%) too low, the 5 splittings on the surface 0.29 eV (31%) too low and the 3 recombinations 0.28 eV (22%) too high. In rev-vdW-DF2, 29 differences between them of over 0.2 eV (0.87 on average) were 58% off, and 86% had the right sign. So rev-vdW-DF2 missed our pass mark (0.2 eV and 25%, with differences under 50% off and 85% right in sign). RPBE met it. Trends between faces are barely tested. No measured case had a halogen, a precursor or a large ligand, or was on Mo or a silicide.", "In all 26 whole reactions that were checked against tabulated enthalpies (of metal halides, carbonyls and RuO₄), all four methods put the way from the gaseous precursor to the film too far uphill, by a mean 1.6 to 1.9 eV a molecule (47% to 57% of the mean size). Their spread doesn't show this error, and how it's shared among the steps is unknown.", "A random 162 steps were searched again on PET-MAD alone, about three times as hard and from another seed. In rev-vdW-DF2 its top was over 0.1 eV lower (about 14% of a typical barrier) in 24, and that much higher in 11. Only 10 of the lower ones were converged saddles that lead to the products, and those were at most 0.5 eV lower.", "As a test of the program alone, VASP made r²SCAN+rVV10 single points on the same structures for 1099 steps of smaller fragments without spin. Its barriers differed from our DFT code's by a mean 0.004 eV (0.6% of their mean size), and by at most 0.03."], "outcome": "The top is a saddle that was converged on DFT's forces, with a negative curvature along its mode. DFT relaxations from its two sides gave the structures before and after it. Those could stop at 0.05 eV/Å, so either may be a shelf and no true minimum.", "top_above_the_reactants_eV": {"rev-vdW-DF2": 1.61, "r²SCAN+rVV10": 1.64, "optB88-vdW": 1.66, "RPBE": 1.71, "range": "0.10 eV, 6% of their mean size (0.05 eV without RPBE)"}, "reaction_energy_eV": {"rev-vdW-DF2": 0.19, "r²SCAN+rVV10": 0.29, "optB88-vdW": 0.09, "RPBE": 0.28, "range": "0.20 eV, 94% of their mean size (0.20 eV without RPBE)", "signs": "agree"}, "rates": {"about": "By transition-state theory, at kT/h over the highest in free energy of the top and the two sides, with no tunnelling, diffusion or count of equivalent paths. Where two fragments meet, a constant is per site, and is to be multiplied by both coverages. The adsorbate's atoms vibrate harmonically on a rigid slab, with imaginary modes and those under 50 cm⁻¹ raised to that, which understates the entropy of what is loosely bound.", "°C": [200, 300, 400], "forward": {"rev-vdW-DF2_zero_point_change_to_the_top_eV": -0.22, "rev-vdW-DF2_prefactor_over_the_top_at_300_°C_per_s": "4.9e+12", "log10_rate_constant_per_s": {"rev-vdW-DF2": [-2.2, 0.4, 2.3], "r²SCAN+rVV10": [-2.5, 0.2, 2.1], "optB88-vdW": [-2.7, 0.0, 2.0], "RPBE": [-3.3, -0.4, 1.6], "range": [1.1, 0.8, 0.7], "range_without_RPBE": [0.5, 0.4, 0.3]}}, "backward": {"rev-vdW-DF2_zero_point_change_to_the_top_eV": -0.06, "rev-vdW-DF2_prefactor_over_the_top_at_300_°C_per_s": "2.0e+13", "log10_rate_constant_per_s": {"rev-vdW-DF2": [-1.3, 1.3, 3.2], "r²SCAN+rVV10": [-0.4, 2.0, 3.7], "optB88-vdW": [-2.8, 0.1, 2.1], "RPBE": [-1.3, 1.3, 3.1], "range": [2.4, 1.9, 1.6], "range_without_RPBE": [2.4, 1.9, 1.6]}}}, "in_rev-vdW-DF2": {"apart": {"Cu(dmap)*": "Cu to 4 Al and 1 Cu; O to 2 Al", "Cu(CH3N(CH3)CH2CH(CH2)O)*": "Cu to 4 Al and 1 Cu; C to 1 Al; O to 2 Al", "H*": "H to 1 Al"}, "along_the_path": {"before": {"eV_against_the_top_on_the_structures_mesh": -1.61, "parting_C2–H4_Å": 1.1, "bonded": "Cu to 4 Al and 1 Cu; O to 2 Al"}, "top": {"eV_against_the_top_on_the_structures_mesh": 0.0, "parting_C2–H4_Å": 1.58, "bonded": "Cu to 4 Al and 1 Cu; C to 1 Al; H to 1 Al; O to 2 Al"}, "after": {"eV_against_the_top_on_the_structures_mesh": -1.24, "parting_C2–H4_Å": 2.91, "bonded": "Cu to 4 Al and 1 Cu; C to 1 Al (×2); H to 2 Al; O to 2 Al"}}, "at_the_top": {"bonds_to_the_slab_Å": {"Cu1–Cu(s)": [2.35], "Cu1–Al(s)": [2.53, 2.55, 2.58, 2.62], "C2–Al(s)": [2.3], "H4–Al(s)": [1.91], "O8–Al(s)": [1.86, 1.87]}, "own_bonds_Å": {"C2–C6": 1.54, "C6–O8": 1.46, "C6–C9": 1.53, "Cu1–N12": 2.06, "C9–N12": 1.49, "N12–C13": 1.48, "N12–C17": 1.48}, "bader_charge_e": -2.18, "bader_charges_e": {"Cu1": -0.56, "C2": -0.36, "C6": 0.45, "O8": -1.47, "C9": 0.29, "N12": -0.94, "C13": 0.29, "C17": 0.3}, "work_function_eV": {"clean": 4.06, "with_it": 3.05}, "d_band_centre_of_the_bonded_atoms_when_clean_eV": -3.8, "largest_move_of_a_slab_atom_Å": 0.37, "wavenumbers_cm-1": "1231i 51 80 101 109 118 136 173 189 200 234 259 274 285 307 348 366 404 455 487 512 647 752 819 831 897 945 966 1005 1009 1032 1085 1108 1157 1183 1219 1247 1259 1273 1311 1358 1390 1397 1404 1424 1429 1432 1445 1450 2869 2886 2891 2930 2951 2968 3000 3005 3034 3040 3042", "structure_Å": "Cu1 0.00 0.00 1.27; C2 -1.35 4.49 2.44; H3 -0.95 5.40 2.89; H4 -2.11 5.30 1.33; H5 -2.30 4.21 2.92; C6 -0.31 3.34 2.50; H7 0.59 3.67 3.04; O8 0.10 3.08 1.12; C9 -0.92 2.11 3.17; H10 -1.90 1.89 2.69; H11 -1.12 2.39 4.22; N12 -0.13 0.85 3.14; C13 -0.87 -0.16 3.96; H14 -0.96 0.19 5.00; H15 -0.33 -1.11 3.93; H16 -1.87 -0.31 3.53; C17 1.21 1.05 3.74; H18 1.80 1.74 3.12; H19 1.12 1.46 4.76; H20 1.74 0.09 3.76; Cu(s) 0.06 0.02 -1.08; Al(s) 1.12 1.97 0.03; Al(s) 2.08 -1.02 0.19; Al(s) -2.12 0.81 -0.03; Al(s) -0.92 -2.08 0.16; Al(s) -1.07 4.19 0.17"}}, "run_times": ["a search for a fragment's poses with the learned potential PET-MAD (108 atoms): 598 s on 16 vCPUs (AMD EPYC).", "a search for a step's saddles with the learned potential PET-MAD (108 atoms): 1,270 s on 16 vCPUs (Intel Xeon).", "rev-vdW-DF2 search for a saddle and its ends in our DFT code, with the learned potential PET-MAD choosing the steps, 2 runs (108 atoms): 483 to 5,914 s each on 32 vCPUs (AMD EPYC, Intel Xeon).", "rev-vdW-DF2 relaxation of a slab in our DFT code (88 atoms): 45 s on 16 vCPUs (AMD EPYC).", "rev-vdW-DF2 single point on a slab in our DFT code, with a search for lower electronic states, 3 runs (88 to 108 atoms): 29 to 268 s each on 16 vCPUs (AMD EPYC).", "r²SCAN+rVV10 single point on a slab in our DFT code, with a search for lower electronic states, 2 runs (88 to 108 atoms): 112 to 149 s each on 16 vCPUs (AMD EPYC).", "optB88-vdW single point on a slab in our DFT code, with a search for lower electronic states, 2 runs (88 to 108 atoms): 32 to 52 s each on 16 vCPUs (AMD EPYC).", "RPBE single point on a slab in our DFT code, with a search for lower electronic states, 2 runs (88 to 108 atoms): 34 to 102 s each on 16 vCPUs (AMD EPYC, Intel Xeon).", "searches for saddles and their ends with a learned potential, and not DFT (108 atoms): 12 s on one shared H100.", "rev-vdW-DF2 force constants of an adsorbate by finite differences in our DFT code, 4 runs (108 atoms): 609 to 1,259 s each on 16 vCPUs (AMD EPYC, Intel Xeon)."]}